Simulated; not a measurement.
{"formula": "CaAgVO4", "space_group": "P2_1/m", "property": "spin–orbit splittings at the band edges", "method": {"name": "r²SCAN with spin–orbit coupling", "program": "dft", "known_error": "In our tests on 11 semiconductors with no atom heavier than tellurium, r²SCAN's split-off energies were typically 5% under the measured ones (in Carrier and Wei, arXiv:cond-mat/0403409), while its gaps are usually too narrow, and its spin splittings have had only one test against measurement (Sakano et al., arXiv:1205.3005)."}, "notes": ["The bands, and so the gap, were made self-consistent with spin–orbit coupling, with no atom moved.", "The crystal has an inversion, which with time reversal keeps every level twofold, so no band's spins are split.", "Coordinates of k are in the reciprocal axes of the conventional cell.", "The remaining notes are on the crystal's structure and ground state.", "r²SCAN puts Cu's and Ag's filled d levels too high, so such a compound's gap is typically 0.8 to 1.5 eV too narrow, and can close."], "caution": "The crystal's structure or ground state is in some doubt; see the notes after the results.", "structure": {"cell": {"a": 6.078, "b": 5.947, "c": 6.743, "beta": 86.37}, "sites": [["Ag", "2e", -0.0199, 0.25, 0.1204], ["Ca", "2e", 0.6714, 0.25, 0.577], ["V", "2e", 0.1702, 0.25, 0.649], ["O", "2e", 0.0583, 0.25, 0.4244], ["O", "2e", 0.9368, 0.25, 0.8139], ["O", "4f", 0.3438, 0.0265, 0.6649]], "relaxed_in": "r²SCAN", "starting_structure": "a calculated one from the Alexandria database"}, "values": {"r²SCAN_gap_without_the_coupling_eV": 3.11, "r²SCAN_gap_with_the_coupling_eV": 3.07, "valence_top_at": "near k = (0.5, 0.33, 0)", "conduction_bottom_at": "zone-boundary point k = (0.5, 0, 0)", "valence_spin_splitting_meV": 0, "valence_spin_splitting_coefficient_α_eV_Å": 0, "conduction_spin_splitting_meV": 0, "conduction_spin_splitting_coefficient_α_eV_Å": 0}, "ground_state": {"method": "r²SCAN", "program": "dft", "energy_above_hull_meV_per_atom": 88, "magnetic_order": "none"}, "notes_on_the_results": {"notes": ["Without the coupling, neither edge is a threefold level that lies clear of the other bands, so no split-off energy is given.", "The remaining notes are on the crystal's structure and ground state.", "The crystal lies 88 meV per atom above another structure of this formula, in space group Pnma."]}, "run_times": {"this_property": ["r²SCAN+SOC single point with band energies (14 atoms, 40 k-points, with a search for the band edges over many further k-points): 15 s on 16 vCPUs (AMD EPYC)."]}}